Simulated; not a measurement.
{"formula": "Fe2SiO4", "space_group": "Pmc2_1", "property": "relaxed structure and ground state", "method": {"name": "PBE+D3", "program": "dft", "in_general": "The crystal is relaxed with density functional theory in a plane-wave PAW code, using PBE+D3, with spin. That is PBE, a GGA functional, with the D3(BJ) correction for dispersion forces. DFT starts from a learned potential's guess (PET-MAD or PET-OMat) where that lies near the starting structure, and from the starting structure too where the guess goes far. A few collinear magnetic orders are tried wherever a moment survives, and the relaxation keeps the starting symmetry unless such an order lowers it. All this is at 0 K, for perfectly ordered crystals, without zero-point energy, spin–orbit coupling or a Hubbard U.", "caveats": ["The ground state's runs didn't search the filling of the open d or f shell, so a state of lower energy, perhaps with a gap, may have been missed."]}, "caution": "Some of these results are doubtful; see the notes after them.", "structure": {"cell": {"a": 5.917, "b": 4.975, "c": 10.352}, "sites": [["Fe", "2a", 0, 0.2328, 0], ["Fe", "2b", 0.5, 0.2654, 0.4474], ["Fe", "4c", 0.2213, 0.2414, 0.7171], ["Si", "2a", 0, 0.3229, 0.3253], ["Si", "2b", 0.5, 0.1852, 0.129], ["O", "2a", 0, 0.0029, 0.8284], ["O", "2a", 0, 0.4311, 0.1731], ["O", "2b", 0.5, 0.0498, 0.2755], ["O", "2b", 0.5, 0.487, 0.6283], ["O", "4c", 0.2191, 0.4713, 0.3932], ["O", "4c", 0.2819, 0.0352, 0.0569]], "relaxed_in": "PBE+D3", "starting_structure": "a measured one from the Crystallography Open Database", "before_relaxation": {"space_group": "Pnma", "cell": {"a": 10.471, "b": 6.086, "c": 4.818}, "sites": [["Fe", "4a", 0, 0, 0], ["Fe", "4c", 0.22, 0.25, 0.4853], ["Si", "4c", 0.4025, 0.25, 0.9292], ["O", "4c", 0.0471, 0.25, 0.7076], ["O", "4c", 0.4072, 0.25, 0.2687], ["O", "8d", 0.1637, 0.5383, 0.2884]]}}, "values": {"volume_Å3_per_atom": 10.88, "density_g_per_cm3": 4.44, "formation_energy_eV_per_atom": -1.72, "band_gap_eV": 0.0, "magnetic_order": "antiferromagnetic", "net_spin_moment_μB_per_formula_unit": 0.0, "largest_atomic_spin_moment_μB": 3.37}, "measured": ["Measured at 293 K, in space group Pnma: a = 10.471 Å, b = 6.086 Å and c = 4.818 Å (Smyth, American Mineralogist 60, 1092, 1975; COD 9000469). The relaxed volume is 0.8% smaller. The relaxed crystal is less symmetric than the measured one: its cell's shape differs by strains of up to 3.5%, and its atoms are displaced by up to 0.20 Å."], "notes_on_the_results": {"notes": ["Relaxed Fe₂SiO₄: space group Pmc2_1, 28 atoms in the primitive cell, 10.88 Å³ per atom, 4.44 g/cm³", "The crystal began in space group Pnma with 28 atoms in the primitive cell, and lost some of that symmetry.", "Neighbours: Fe1 has 6 O at 2.02 to 2.25 Å [FeO₆ octahedron, uneven bonds, angles 70 to 111°]. Fe2 has 6 O at 2.03 to 2.28 Å [FeO₆ octahedron, uneven bonds, angles 69 to 110°]. Fe3 has 6 O at 2.11 to 2.32 Å and 1 Fe at 2.62 Å [FeO₆ octahedron, angles 71 to 115°]. Si1 and Si2 have 4 O at 1.62 to 1.67 Å [SiO₄ tetrahedron, angles 101 to 116°]. O1, O2, O3, O4, O5 and O6 have 1 Si at 1.62 to 1.67 Å and 3 Fe at 2.02 to 2.32 Å. The shortest Fe–Si distance is 2.77 Å and Si–Si 3.65 Å.", "Formation energy: −1.720 eV per atom, from ferromagnetic bcc Fe (space group Im-3m), Si (space group Fd-3m) and O₂ molecules.", "D3's coefficients for Fe aren't steady in this crystal. As its lengths go from 85% to 102%, their change moves D3's energy by 95 meV per atom, by the program s-dftd3. In our tests of HSE06+D3, crystals in which it moved by over 8 meV per atom typically came out 2% larger in volume than in r²SCAN+rVV10, and others 3% smaller. So this cell and its energy may be false.", "Magnetism: antiferromagnetic, with no net moment. Spins are parallel out to 3.30 Å, and opposed in all of the Fe1–Fe3 pairs at 3.51 Å and in all at 3.69 Å. The spins form alternating (010) layers, 2.5 Å apart. The moments within atomic spheres, whose radii are about 0.4 of each atom's shortest bond and so grow with it, are Fe3 ±3.25, Fe1 ±3.37, Fe2 ±3.36, O2 ±0.03, O1 ±0.11, O4 ±0.09 μB.", "This is the lowest state found from 38 collinear starts. On the structure to which parallel spins first relaxed, rougher runs with fewer k-points give the states these energies in meV per Fe, by the share of Fe–Fe pairs that are opposed: this order (none at 3.01 Å, none at 3.26 Å, all at 3.62 Å, all at 3.92 Å and half at 5.74 Å), −35; none at 3.01 Å, none at 3.26 Å, half at 3.62 Å, half at 3.92 Å and 3/4 at 5.74 Å, −24; none at 3.01 Å, half at 3.26 Å, half at 3.62 Å, all at 3.92 Å and half at 5.74 Å, −23; none at 3.01 Å, half at 3.26 Å, half at 3.62 Å, all at 3.92 Å and none at 5.74 Å, −23; parallel, 0; all at 3.01 Å, half at 3.26 Å, half at 3.62 Å, all at 3.92 Å and half at 5.74 Å, +5.4. With each relaxed and with the full k-points, this state lies 34 meV per Fe below parallel spins. The list leaves out further states, from −21 up.", "Parallel spins gain 18.3 meV per Fe by a distortion that changes the crystal's symmetry, to which an opposed order led, and the comparison allows for that.", "Band gap (PBE+D3): none, or under 0.05 eV, as the valence and conduction bands touch or nearly do. They are at most 0.02 eV apart, and the search goes no further. The density of states at the Fermi level, averaged over about 0.1 eV, is 0.33 per eV per atom."], "on_the_method": {"caveats": ["D3's coefficients for Fe aren't steady in this crystal. As its lengths go from 85% to 102%, their change moves D3's energy by 95 meV per atom, by the program s-dftd3. In our tests of HSE06+D3, crystals in which it moved by over 8 meV per atom typically came out 2% larger in volume than in r²SCAN+rVV10, and others 3% smaller. So this cell and its energy may be false.", "D3's coefficients change steeply with this crystal's size, which may have given it a false cell, energy, modulus or magnetic order."]}}, "run_times": {"this_calculation": ["The learned potential PET-OMat, first guess at the structure, which DFT may not use (28 atoms): 15 s on 4 vCPUs (AMD EPYC).", "PBE+D3 single point, 9 runs (28 atoms): from 9 s (72 k-points, light settings) to 98 s (72 k-points, spin-polarised, light settings) on 4 vCPUs (AMD EPYC), summing to 9.1 min.", "PBE+D3 single point, 40 runs (spin-polarised): from 13 s to 2.5 min (both of those: 28 atoms, 72 k-points, light settings) on 16 vCPUs, summing to 33 min.", "PBE+D3 relaxation, 5 runs (28 atoms, spin-polarised): from 4.8 min (126 k-points, 20 steps) to 22 min (120 k-points, 20 steps) on 16 vCPUs, summing to 60 min.", "PBE+D3 single point with band energies (28 atoms, 280 k-points, bands at 226 k-points, spin-polarised): 7.3 min on 16 vCPUs (Intel Xeon).", "s-dftd3, D3 dispersion energies at several volumes (28 atoms): 1 s on 4 vCPUs (AMD EPYC).", "Together these used 27 vCPU-hours."]}}